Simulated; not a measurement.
{"formula": "TaV3Ga2", "space_group": "C2/m", "property": "electric field gradients and quadrupole couplings", "method": {"name": "r²SCAN", "program": "dft", "known_error": "In our tests on 74 crystals, 83 quadrupole couplings of various elements lay typically 10% from the measured ones, and within 25% four times in five, though small ones can be far off."}, "notes": ["The gradients are for atoms at rest. Vzz is the tensor's principal value of largest size. A coupling is the size of eQVzz/h, for the isotope's tabulated quadrupole moment Q (Stone, IAEA, INDC(NDS)-0833, 2021). A site's number counts its element's sites in the structure's order.", "Spin–orbit coupling is left out, which can move the gradients at and beside Ta. In our tests it moved some heavy elements' by next to nothing, and Bi's in Bi₂Se₃ by over half."], "caution": "Some of these results are doubtful; see the notes after them.", "values": {"sites": {"Ta": {"Vzz_1e21_V_per_m2": 24.0, "asymmetry": 0.69, "isotope": "181Ta", "quadrupole_coupling_size_MHz": 1839, "highest_NQR_line_MHz": 374}, "V1": {"Vzz_1e21_V_per_m2": 2.15, "asymmetry": 0.99, "isotope": "51V", "quadrupole_coupling_size_MHz": 2.7, "highest_NQR_line_MHz": 0.518}, "V2": {"Vzz_1e21_V_per_m2": 2.33, "asymmetry": 0.66, "isotope": "51V", "quadrupole_coupling_size_MHz": 2.93, "highest_NQR_line_MHz": 0.598}, "V3": {"Vzz_1e21_V_per_m2": 4.28, "asymmetry": 0.19, "isotope": "51V", "quadrupole_coupling_size_MHz": 5.38, "highest_NQR_line_MHz": 1.15}, "Ga1": {"Vzz_1e21_V_per_m2": -5.31, "asymmetry": 0.53, "Vzz_axis": "along b", "isotope": "69Ga", "quadrupole_coupling_size_MHz": 22.0, "highest_NQR_line_MHz": 11.5}, "Ga2": {"Vzz_1e21_V_per_m2": 4.95, "asymmetry": 0.87, "Vzz_axis": "at 18° to its shortest bond (to V)", "isotope": "69Ga", "quadrupole_coupling_size_MHz": 20.5, "highest_NQR_line_MHz": 11.5}}}, "structure": {"cell": {"a": 12.621, "b": 4.252, "c": 8.797, "beta": 132.26}, "sites": [["Ta", "4i", 0.0884, 0, 0.4624], ["V", "4i", 0.0788, 0, 0.9395], ["V", "4i", 0.2607, 0, 0.8689], ["V", "4i", 0.4246, 0, 0.7992], ["Ga", "4i", 0.2277, 0, 0.3293], ["Ga", "4i", 0.3986, 0, 0.2587]], "relaxed_in": "r²SCAN", "starting_structure": "a calculated one from the Alexandria database"}, "ground_state": {"method": "r²SCAN", "program": "dft", "energy_above_hull_meV_per_atom": 129, "magnetic_order": "none"}, "notes_on_the_results": {"notes": ["By Löwdin's projections, Ga1's p orbital along the axis of Vzz holds 0.97 electrons, and the two across it 0.86 each on average; Ga2's p orbital along the axis of Vzz holds 0.80 electrons, and the two across it 0.91 each on average. These counts move charge from anions to cations, so they compare only between sites with like neighbours, and to about 0.03 electron. In our tests an imbalance of under 0.2 electron followed the gradient poorly.", "At Ta, V1, V2 and V3, a coarser mesh of k-points may change the gradient by up to a quarter, or by 0.04 × 10²¹ V/m² where it is small.", "Where the asymmetry is near 1, Vzz's sign and axis say little."]}, "run_times": {"this_property": ["r²SCAN single point with electric field gradients, 2 runs (12 atoms): 26 s (576 k-points) and 35 s (1,176 k-points) on 16 vCPUs (Intel Xeon).", "r²SCAN single point (12 atoms, 576 k-points): 17 s on 16 vCPUs (AMD EPYC).", "Together these used 21 vCPU-minutes."]}}